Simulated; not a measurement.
{"formula": "BaSb2Xe5F22", "space_group": "Fmmm", "property": "lattice thermal conductivity", "of": {"temperature_K": 300}, "method": {"name": "harmonic phonons by finite displacements in r²SCAN", "program": "Our DFT code for the forces and phonopy 4.13 for the interpolation, with our own scripts for the force constants and sums", "known_error": "In our tests of r²SCAN, 11 of 136 crystals with a measured structure had an imaginary mode, and in 7 crystals whose lowest mode was at 20i to 73i cm⁻¹, VASP's lay within 9 cm⁻¹ of it."}, "notes": ["Wavevectors q are in the reciprocal axes of the conventional cell.", "The values leave out spin–orbit coupling.", "The remaining notes are on the crystal's structure and ground state.", "The gap of a halide in r²SCAN is typically 25 to 35% too narrow, by our tests."], "caution": "Some of these results are doubtful; see the notes after them.", "values": {"conductivity_W_per_m_K": null}, "structure": {"cell": {"a": 12.271, "b": 13.779, "c": 13.706}, "sites": [["Ba", "4a", 0, 0, 0], ["Sb", "8d", 0.25, 0, 0.25], ["Xe", "4b", 0, 0, 0.5], ["Xe", "8c", 0, 0.25, 0.25], ["Xe", "8e", 0.25, 0.25, 0], ["F", "8h", 0, 0.3544, 0], ["F", "16m", 0, 0.1787, 0.1215], ["F", "16n", 0.1227, 0, 0.1704], ["F", "16o", 0.1838, 0.1162, 0], ["F", "32p", 0.1857, 0.0971, 0.3284]], "relaxed_in": "r²SCAN", "starting_structure": "a measured one from the Crystallography Open Database"}, "ground_state": {"method": "r²SCAN", "program": "our DFT code", "energy_above_hull_meV_per_atom": 0, "magnetic_order": "none"}, "notes_on_the_results": {"notes": ["No conductivity was calculated, since the Boltzmann equation needs every phonon to be real.", "There are imaginary modes at 1 of the 5 wavevectors that were calculated. The lowest calculated mode is 18i cm⁻¹ at the zone-boundary point q = (1, 0, 0). It has 56% of its kinetic energy on F and 41% on Xe. F moves furthest. So the crystal would probably distort at 0 K, unless zero-point motion prevents it. Heat can make such a structure stable, which harmonic phonons can't show."]}, "run_times": {"this_property": ["Our DFT code, r²SCAN single point (30 atoms, 32 k-points): 30 s on 4 vCPUs (AMD EPYC).", "Our DFT code, r²SCAN single point, 120 runs: from 12 s (30 atoms, 32 k-points) to 67 s (60 atoms, 16 k-points) on 16 vCPUs, summing to 53 min.", "Our DFT code, r²SCAN DFPT permittivity and Born charges with their ground state (30 atoms, 16 k-points, further k-points of its own for the field's response): 53 s on 16 vCPUs (AMD EPYC).", "phonopy, phonon spectrum and thermal properties from given force constants (30 atoms): 10 s on 4 vCPUs (AMD EPYC).", "phonopy, phonon density of states from given force constants (30 atoms): 4 s on 4 vCPUs (AMD EPYC).", "Together these used 14 vCPU-hours."]}}